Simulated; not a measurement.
{"formula": "PuV4N4", "space_group": "I4/m", "property": "magnetic ground state among collinear orders", "method": {"name": "r²SCAN", "program": "dft", "known_error": "On compounds of Ce, Yb and the actinides in our tests, it told rightly whether a magnet has a net moment or is an antiferromagnet in 29 of 41, and gave moments to 30 of 43 that have no magnetic order."}, "notes": ["The moments are spins alone, and a site's is that within a sphere whose radius is about 0.4 of its atom's shortest bond.", "The values with spin–orbit coupling rest on a further run, with no atom moved and the spins started along c. All the others leave it out. A small change in an actinide's spin doesn't show that the coupling matters little.", "A partly filled 5f shell has several states in r²SCAN, and a calculation can end in one that is up to 0.1 eV per atom above the lowest, with another gap and another ranking of the magnetic orders. In our tests, r²SCAN's volumes for metals with moments on plutonium ran from 6% too small to 10% too large.", "The moments on plutonium are the spins alone, without the orbital moment, which opposes the spin and is usually as large or larger. The real moments on plutonium, and their order, may be quite different, and in many such metals they vanish. With five 5f electrons plutonium's real moment is about 1 μB at most, and with six it is zero, so a larger spin here doesn't mean a larger real moment.", "The fillings of the 5f orbitals in these states weren't compared, so some of the difference between them may not be a coupling of the spins.", "Plain r²SCAN's moments in the antiferromagnetic metals that we tested were about right where the measured ones are large, but 1 to 2 μB too high where those are about 2 μB or less. Plain r²SCAN also gives moments, small or large, to many metals that have no magnetic order.", "DFT can miss strong correlation in the 5f bands of plutonium, so the real states at the Fermi level may be quite different."], "caution": "Some of these results are doubtful; see the notes after them.", "values": {"magnetic_order": "antiferromagnetic", "kind_of_order_is_decided_in_this_method": true, "net_moment_μB_per_formula_unit": 0.0, "site_moments_μB": {"Pu": [4.27, -4.27], "V": [0.72, -0.72, 0.18, -0.18], "N": [0.03, -0.03]}, "with_spin_orbit": {"sizes_of_spin_moments_μB": {"Pu": 4.03, "V": {"from": 0.17, "to": 0.72}}}, "without_it_on_the_same_k_points": {"sizes_of_spin_moments_μB": {"Pu": 4.27, "V": {"from": 0.17, "to": 0.72}}}, "list_of_orders": [{"order": "the ground state's order (spins opposed in half of the V–V pairs at 2.78 Å, half at 2.82 Å, half of the Pu–V pairs at 3.20 Å, all at 3.23 Å, all of the V–V pairs at 3.98 Å and all of the Pu–V pairs at 4.45 Å)", "energy_meV_per_magnetic_atom": -27}, {"order": "spins opposed in all of the V–V pairs at 2.78 Å, all at 2.82 Å, none of the Pu–V pairs at 3.20 Å, all at 3.23 Å, none of the V–V pairs at 3.98 Å and all of the Pu–V pairs at 4.45 Å", "energy_meV_per_magnetic_atom": -23}, {"order": "spins opposed in half of the V–V pairs at 2.78 Å, half of the Pu–V pairs at 3.20 Å, none at 3.23 Å and all at 4.45 Å (0.2 μB on only half of the V)", "energy_meV_per_magnetic_atom": -10.9}, {"order": "parallel spins (0.1 μB on V)", "energy_meV_per_magnetic_atom": 0}]}, "structure": {"cell": {"a": 7.937, "c": 3.064}, "sites": [["Pu", "2a", 0, 0, 0], ["V", "8h", 0.1688, 0.3729, 0], ["N", "8h", 0.2722, 0.5982, 0]], "relaxed_in": "r²SCAN", "starting_structure": "a calculated one, made by putting other elements into a structure from the Materials Project or the Crystallography Open Database and relaxing it with the learned potential PET-OMat"}, "ground_state": {"method": "r²SCAN", "program": "dft", "energy_above_hull_meV_per_atom": 10}, "notes_on_the_results": {"notes": ["By their coarse meshes of k-points, the list's energies can be several meV off.", "Spins are opposed in all of the V–V pairs at 2.80 Å and in none of the Pu–Pu pairs at 3.06 Å. The pairs that N bridges at over 140° are V–N–V at 3.98 Å (179°), all opposed; and Pu–N–V at 4.47 Å (168°), all opposed.", "This is the lowest state found from 17 collinear starts. The list's distances and energies, per magnetic atom, are from rougher runs with fewer k-points, on the structure to which parallel spins first relaxed. With the two compared states relaxed and with the full k-points, this state lies 25 meV per magnetic atom below parallel spins. The list leaves out further states, from −6.8 up. The atoms that count as magnetic here are all of the Pu and half of the V.", "Parallel spins gain 7.3 meV per magnetic atom when they are relaxed from the opposed order's symmetrised structure and larger moments. The comparison of the orders is with that state.", "In its magnetic order, a distortion strains the crystal by up to 0.4% and shifts atoms by up to 0.02 Å, which is averaged out in the structure that is given. Before that averaging, half of V has 4 N (1 at 1.97, 2 at 1.99 and 1 at 2.00 Å) and half has 4 N (1 at 1.97, 2 at 2.01 and 1 at 2.03 Å)."]}}